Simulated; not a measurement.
{"formula": "Tl2Cd2(SO4)3", "space_group": "P2_13", "property": "the elastic constants, and the bulk, shear and Young's moduli", "method": {"name": "small strains, starting from the crystal as relaxed in r²SCAN+D4", "program": "our DFT code", "run_in": "r²SCAN+D4", "as_run": ["Our DFT code strained the relaxed crystal, in r²SCAN+D4."], "in_general": "The cell is strained slightly along each independent direction, its atoms are relaxed, and the elastic constants are read from the stresses, in the ground state's own method and magnetic order. The moduli are Hill's means for a dense polycrystal at 0 K. They say how a perfect crystal gives at first, and nothing of when it yields or breaks. Our DFT code, VASP or ABINIT gives the forces and stresses, and our own scripts fit the constants to them. Outside our DFT code they also relax the atoms, and they correct VASP's stress for its cutoff."}, "notes": ["Our DFT code strained the relaxed crystal, in r²SCAN+D4."], "structure": {"cell": {"a": 10.303}, "sites": [["Tl", "4a", 0.059, 0.059, 0.059], ["Tl", "4a", 0.8203, 0.8203, 0.8203], ["Cd", "4a", 0.3362, 0.3362, 0.3362], ["Cd", "4a", 0.5842, 0.5842, 0.5842], ["S", "12b", 0.0138, 0.2279, 0.3781], ["O", "12b", 0.0225, 0.5938, 0.1612], ["O", "12b", -0.0009, 0.0541, 0.7632], ["O", "12b", 0.0296, 0.8195, 0.2229], ["O", "12b", 0.0997, 0.8457, 0.7348]], "relaxed_in": "r²SCAN+D4", "starting_structure": "a measured one from the Crystallography Open Database"}, "values": {"bulk_modulus_in_GPa": 33, "shear_modulus_in_GPa": 22, "Young's_modulus_in_GPa": 54}, "notes_on_the_results": {"notes": ["Elastic constants in GPa (atoms relaxed under strains of about 1%): C₁₁ = 64.7, C₁₂ = 17.4, C₄₄ = 21.0.", "A polycrystal, by Hill's mean: bulk modulus 33.2 GPa, shear modulus 22.0 GPa, Young's modulus 54.1 GPa, Poisson's ratio 0.23.", "A scan of these strained cells with the program dftd4 found no sharp step in D4."]}, "run_times": {"this_calculation": ["Our DFT code, r²SCAN+D4 relaxation in a fixed cell for the elastic constants, 3 runs (76 atoms, 3×3×3 k-mesh): from 37 s (1 step) to 10 min (13 steps) on 16 vCPUs (AMD EPYC), summing to 17 min.", "dftd4, D4 dispersion coefficients under strain (76 atoms): 2 s on 4 vCPUs (AMD EPYC).", "Together these used 4.5 vCPU-hours."]}}